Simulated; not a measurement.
{"series": "The residual resistivity of RuAl (CsCl type) with In on sites of Ru", "what_changes": "their number", "about": "These values are gathered from the members' own records, and the series may have further members that aren't given here. A pair of members is compared in the methods that have both. The methods disagree on it if two put it in opposite orders, each by more than any stated margin, and it's otherwise too close to tell if one is within that margin. Signs are counted likewise. A percentage is null where the mean size is within the margin. Agreement between methods doesn't show that they're right.", "quantities": [{"quantity": "the residual resistivity, in µΩ·cm", "methods_and_checks": ["The Kubo–Greenwood formula on plane-wave DFT in VASP, with our own extrapolation from an added scattering rate η to none, in three random supercells of about 200 sites, with their atoms at rest after relaxations by a learned potential and then PBEsol. The cells' scatter leaves a value unsure by several per cent or more, in all the methods alike, so close members' order is unsure. We didn't calculate whether a crystal would hold so much disorder. We compared about 680 of our results with about 3 defects for each 100 sites, in PBEsol, with the dilute limit by another method and program, which they needn't match exactly. In hosts with ample carriers, about 530 defects with no spin gave a median of 0.99 times that limit, with four fifths between 0.78 and 1.22 times, and all between 0.3 and 2.5. Another 70 weak scatterers, whose limit is under 5 µΩ·cm, gave 0.8 to 2.3 times, and 34 that were run with spin 0.2 to 1.9. In semimetals and other hosts with few carriers, 46 gave 0.1 to 3.3 times. That leaves out the cases that we call unresolved and ten whose guests lay in another place, and no larger amount was compared. The functionals share these errors, so their spread is no bound on them. This method narrowly passed its lab check on crystals. r²SCAN (or PBEsol, for three with moments) was off by a factor of 1.32 on average, where our limit for passing is 1.35, against the measured residual resistivities of 21 crystals with 2 to 26% of vacancies or solutes. It gave 0.6 to 1.3 times the measured value, but 3.5 times for one nitride whose perfect crystal is unstable. It put in the right order all ten pairs that differ only in amount, and whose measured values differ by over 20%. None had interstitials or exchanged atoms, and none was of NiAl, TiN, Ru, Mo, Rh or Ir."], "members": [{"member": "2.8 for each 100 of all its sites, which is 6% of its Ru sites", "r²SCAN": 20.0, "PBEsol": 20.9, "LDA": 20.8}, {"member": "11.8 for each 100 of all its sites, which is 24% of its Ru sites", "r²SCAN": 115.0, "PBEsol": 112.0, "LDA": 111.0}], "agreement": {"margin": 2.0, "all methods": {"on_each_member's_sign": {"agree": 2, "disagree": 0}, "on_each_pair's_order": {"agree": 1, "disagree": 0}}, "PBEsol against r²SCAN": {"on_each_member's_sign": {"agree": 2, "disagree": 0}, "on_each_pair's_order": {"agree": 1, "disagree": 0}, "mean_difference": -1.05, "mean_absolute_difference_as_percent_of_the_mean_size": 2.9, "mean_absolute_difference_in_changes_between_members_as_percent_of_their_mean_size": 4.1}, "LDA against r²SCAN": {"on_each_member's_sign": {"agree": 2, "disagree": 0}, "on_each_pair's_order": {"agree": 1, "disagree": 0}, "mean_difference": -1.6, "mean_absolute_difference_as_percent_of_the_mean_size": 3.6, "mean_absolute_difference_in_changes_between_members_as_percent_of_their_mean_size": 5.1}}}]}